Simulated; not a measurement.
{"formula": "BiCuO(AsO4)", "space_group": "P-1", "property": "relaxed structure and formation energy", "method": {"name": "r²SCAN", "program": "dft", "known_error": "On oxides and halides in our tests, it missed measured formation enthalpies by 0.07 eV per atom and volumes by 1% on average. Its competing phases and elements may have used any of our builds. Put on one zero, their energies agreed within 0.13 meV per atom in nine of ten, but about one magnetic run in fifty ended in another state."}, "notes": ["The values with spin–orbit coupling rest on a further run, with no atom moved and the spins started along c. All the others leave it out. In our tests on four compounds of Pb, formation energies lay 0.12 eV per atom below measured enthalpies on average without the coupling, and 0.03 below with it.", "The hull is built from a list of measured and predicted phases of these elements, in the same method. Most of those were relaxed by a learned potential and then loosely by DFT, which in a few left the potential's cell as it was.", "In our tests the cohesive energies of 22 transition metals missed by 0.4 eV per atom on average, and a compound carries its elements' errors in proportion.", "Without spin–orbit coupling, which lowers free atoms of Tl, Pb, Bi and Po, the cohesive energy is too high.", "A label such as O1 counts that element's sites, in the structure's order.", "Our list of phases has no other structure of this formula, so none was compared.", "r²SCAN binds monovalent Cu in oxides too weakly against divalent Cu and the metal, by about 0.1 eV for each Cu atom in our test against measurement. So it makes Cu₂O unstable against CuO and Cu, though the real one is stable.", "Its gap is called direct or indirect in the zone of the magnetic cell, which is twice as large as the crystal's primitive cell and folds its bands.", "r²SCAN can choose the wrong magnetic order, or give one to a crystal that really has none."], "caution": "Some of these results are doubtful; see the notes after them.", "values": {"formation_energy_eV_per_atom": -1.23, "energy_above_hull_meV_per_atom": 35, "cohesive_energy_eV_per_atom": 4.14, "band_gap_eV": 1.48, "gap_is_direct": false, "least_direct_gap_eV": 1.51, "density_g_per_cm3": 6.45, "volume_Å3_per_atom": 13.75, "magnetic_order": "antiferromagnetic", "kind_of_order_is_decided_in_this_method": true, "net_moment_μB_per_formula_unit": 0.0, "formation_energy_with_spin_orbit_eV_per_atom": -1.173, "band_gap_with_spin_orbit_eV": 1.45, "dimensions_of_bonding": 3, "is_polar": false, "nearest_neighbours_Å": {"As–O": 1.68, "Cu–O": 1.94, "Bi–O": 2.13}, "neighbours": {"Bi": "5 O at 2.13 to 2.40 Å", "Cu": "6 O (4 at 1.94 to 2.01, 1 at 2.27 and 1 at 2.62 Å) [CuO₆ octahedron, uneven bonds, angles 76 to 104°]", "As": "4 O (1 at 1.68, 1 at 1.69 and 2 at 1.70 Å) [AsO₄ tetrahedron]", "O1": "1 As at 1.70 Å, 1 Cu at 2.00 Å (As–O–Cu 130°) and 1 Bi at 2.35 Å", "O2": "1 As at 1.69 Å, 1 Bi at 2.26 Å and 1 Cu at 2.27 Å", "O3": "2 Cu at 1.96 and 2.01 Å and 2 Bi at 2.13 and 2.40 Å", "O4": "1 As at 1.68 Å and 1 Cu at 1.94 Å (As–O–Cu 128°)", "O5": "1 As at 1.70 Å, 1 Bi at 2.26 Å (As–O–Bi 120°) and 1 Cu at 2.62 Å"}, "shortest_distances_of_other_pairs_Å": {"Cu–Cu": 3.05, "Bi–Cu": 3.28, "Bi–Bi": 3.66}, "lowest_mixture_of_other_formulas": [{"formula": "BiAsO4", "space_group": "I4_1/a", "share_of_atoms": 0.75, "formation_energy_eV_per_atom": -1.43, "structure_is_from": "the Materials Project"}, {"formula": "CuO", "space_group": "C2/c", "share_of_atoms": 0.25, "formation_energy_eV_per_atom": -0.771, "structure_is_from": "the Materials Project"}], "energy_above_that_mixture_meV_per_atom": 35}, "structure": {"cell": {"a": 5.139, "b": 6.821, "c": 7.382, "alpha": 112.71, "beta": 98.39, "gamma": 105.97}, "sites": [["Bi", "2i", 0.0977, 0.027, 0.2592], ["Cu", "2i", 0.3317, 0.7448, 0.8778], ["As", "2i", 0.3486, 0.6064, 0.3064], ["O", "2i", 0.079, 0.37, 0.2671], ["O", "2i", 0.2339, 0.7222, 0.1607], ["O", "2i", 0.2767, 0.0422, 0.0193], ["O", "2i", 0.3655, 0.4489, 0.7489], ["O", "2i", 0.442, 0.7931, 0.5589]], "relaxed_in": "r²SCAN", "before_relaxation": {"source": "a calculated one from the Open Quantum Materials Database", "space_group": "P-1", "cell": {"a": 5.098, "b": 6.804, "c": 6.976, "alpha": 112.24, "beta": 95.82, "gamma": 107.46}, "sites": [["Bi", "2i", 0.0833, 0.0227, 0.2657], ["Cu", "2i", 0.3268, 0.7314, 0.8617], ["As", "2i", 0.3415, 0.6159, 0.3127], ["O", "2i", 0.0756, 0.3689, 0.2788], ["O", "2i", 0.2125, 0.7161, 0.1482], ["O", "2i", 0.2848, 0.053, 0.0107], ["O", "2i", 0.3532, 0.4258, 0.7391], ["O", "2i", 0.4252, 0.8131, 0.5748]]}}, "notes_on_the_results": {"notes": ["DFT reaches this structure both by itself and after a learned potential has taken the relaxation's first steps. No distortion of lower symmetry was looked for, except any that an order of spins or orbitals brings, so the crystal may be unstable against one.", "Through its 5 O, Bi shares edges with 1 Bi and 3 Cu, and corners with 1 Cu and 3 As. Through its 6 O, Cu shares edges with 3 Bi and 1 Cu, and corners with 1 Bi and 4 As. Through its 4 O, As shares corners with 3 Bi and 4 Cu.", "The formation energy is relative to rhombohedral Bi, fcc Cu, black As (not its usual form) and O₂ molecules.", "Without a U, the gap in r²SCAN of a compound with moments on an open d shell can be several times too narrow."]}, "run_times": {"relaxation_and_ground_state": ["The learned potential PET-MAD, first guess at the structure, which DFT may not use (16 atoms): 13 s on 4 vCPUs (Intel Xeon).", "r²SCAN single point, 25 runs (spin-polarised): from 8 s (16 atoms, 60 k-points, light settings) to 34 s (32 atoms, 120 k-points) on 16 vCPUs (AMD EPYC), summing to 5.3 min.", "r²SCAN single point (16 atoms, 60 k-points, light settings): 15 s on 4 vCPUs (AMD EPYC).", "r²SCAN relaxation, 4 runs (spin-polarised): from 12 s (16 atoms, 60 k-points, 2 steps) to 34 s (32 atoms, 24 k-points, 6 steps) on 16 vCPUs, summing to 1.7 min.", "r²SCAN single point with band energies, 4 runs (32 atoms, spin-polarised): from 14 s (18 k-points, bands at 16 k-points) to 74 s (120 k-points, bands at 108 k-points) on 16 vCPUs (AMD EPYC), summing to 3.0 min.", "r²SCAN+SOC single point with band energies (32 atoms, 18 k-points, bands at 16 k-points): 56 s on 16 vCPUs (AMD EPYC).", "Together these used 2.9 vCPU-hours."]}}